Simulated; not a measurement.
{"material": "amorphous SiO₂/largely crystalline HfO₂ with an oxide layer of 50% Ge and 50% In", "family": "dipole layers between amorphous silica and largely crystalline hafnia", "design": {"dopant": "In", "codopant": "Ge", "share": 50}, "added_cations_1e14_per_cm2": {"Ge": 3.63, "In": 3.63}, "method": "Learned potentials made this structure. NEP89 quenched the two films, and PET-MAD relaxed them, and then, with every mass set to 25 u, melted the middle of the stack at 5000 K, held it at 3200 K for 4.5 ps, cooled it to 1400 K in 9 ps and then to 100 K, and relaxed it. r²SCAN at 500 eV (PAW, Γ point, dipole correction) then relaxed it for up to 12 steps, towards 0.12 eV/Å. Atoms tagged 0 stayed where the potentials put them, and those tagged 2 moved as one body. The undoped stacks' and crystalline oxides' values were calculated beforehand in the DFT code, with the same PAW files. A threshold shift is the vacuum step of a blank, which is the same stack with a layer of HfO₂, less this stack's.", "check_against_measurements": "This method missed its check: for six elements, differences between mean shifts were 0.32 V off, where 0.25 was allowed and predicting no change gives 0.44. That supports a large change's direction, and not its size. The other quantities are unchecked. No measured shift was compared for Ge. No measured shift was compared for In.", "limits": "There is no silicon channel, gate metal or fixed charge, and the layer was put at the interface by hand. The potentials have no explicit long-range electrostatics. PET-MAD's energies favour large dipoles more than r²SCAN's do, so it probably exaggerates differences between layers. The slab's free faces can set its gap. The melt's height is fixed by an assumed volume for each oxide, which the added thickness mostly repeats.", "note": "This is one small glass. Its step scatters from glass to glass by 0.6 to 1.2 V, depending on the layer, so only the mean of many is a prediction. A state's shares are as the DFT code divides it among the atoms, and another division would give other shares.", "zero_of_the_shifts": "The blank only adds HfO₂ to HfO₂, which should shift nothing, yet its vacuum step lies 0.26 ± 0.05 V from that of the stack with no layer, for an unknown cause. So the zero of these shifts is unsure by about that much, and those from the blank were mostly more negative than the measured ones. This layer's mean shift is negative from the blank and positive from the stack with no layer, so the calculation doesn't show which way it moves a threshold.", "threshold_shift_of_all_cells_V": {"mean": -0.031, "standard_error": 0.067, "cells": 126, "mean_from_the_stack_with_no_layer": 0.234}, "r2SCAN": {"vacuum_step_hafnia_less_silica_eV": -0.62, "slab_gap_eV": 2.577, "highest_filled_state_shares": {"O": 0.96, "Si": 0.0, "Hf": 0.04, "In": 0.0, "Ge": 0.0}, "lowest_empty_state_shares": {"O": 0.55, "Si": 0.04, "Hf": 0.08, "In": 0.2, "Ge": 0.13}, "threshold_shift_V": -0.346, "largest_force_left_eV_per_angstrom": 1.208, "dopants": {"Ge": {"effective_coordination_number": 3.93, "oxygen_bond_angstrom": 1.771, "share_of_its_oxygens_on_Si": 0.2, "share_of_its_oxygens_on_Hf": 0.6}, "In": {"effective_coordination_number": 5.12, "oxygen_bond_angstrom": 2.161, "share_of_its_oxygens_on_Si": 0.61, "share_of_its_oxygens_on_Hf": 0.44}}, "Si_O_Si_bridges": 40, "oxygens_on_one_Si": 17, "O_O_bonds": 0}, "HSE06_on_that_structure": {"vacuum_step_hafnia_less_silica_eV": -0.648, "slab_gap_eV": 3.614}, "structure_from_the_learned_potentials": {"cell_angstrom": [10.5, 10.5, 29.0], "elements": "O Si Si Si O O O Si O O O O O O O Si O O Si Si O O Si O O Si O O Si O Si O Si O Si O O O Si O O O O O Si Si O O O Si O O O O Si O O Si O O O O O Si O Si O Si Si Si O O O O Hf O O O Hf Hf O Hf O Hf Hf O O Hf O O O O Hf O O O O Hf Hf O O O Hf O O Hf O O O O Hf O Hf Hf O O Hf Hf Hf O O O O O O O O O Hf O O Hf Hf Hf Hf O O O O Hf O O O O O O O O In In O O Ge O O Ge In O In Ge O O Ge O O O", "tags": "0001010110010101001110110111000101111000000100001001010101111010110001011212121111122222121211121222222211212221121212112122121111212212112221111111111111111111111111", "positions_angstrom": [[7.743, 0.365, 5.555], [9.655, 6.299, 8.174], [7.18, 1.645, 6.43], [8.4, 7.103, 10.981], [1.966, 5.513, 5.757], [2.71, 3.973, 9.704], [10.245, 7.582, 7.389], [3.16, 9.339, 10.079], [4.636, 8.632, 9.903], [6.762, 8.245, 5.361], [7.498, 1.3, 8.008], [0.005, 10.488, 10.653], [8.402, 5.485, 7.523], [3.407, 0.237, 10.807], [0.429, 5.288, 8.095], [9.908, 9.758, 12.013], [3.124, 0.401, 6.782], [3.268, 7.054, 7.519], [0.622, 7.162, 13.866], [2.705, 3.273, 11.157], [4.263, 2.804, 11.497], [9.973, 4.476, 5.804], [5.218, 7.341, 10.678], [8.972, 8.535, 11.342], [5.882, 6.712, 7.348], [2.288, 3.489, 14.033], [6.814, 7.298, 10.772], [7.185, 10.332, 10.162], [1.796, 0.036, 7.651], [5.55, 1.588, 6.231], [4.544, 6.226, 8.106], [0.235, 8.511, 12.928], [3.195, 3.532, 8.198], [9.184, 6.6, 9.647], [0.842, 0.568, 17.183], [1.588, 2.105, 11.076], [8.055, 6.389, 15.228], [1.057, 1.199, 8.546], [6.973, 10.341, 8.557], [4.412, 6.795, 5.221], [4.245, 4.676, 7.724], [9.366, 8.758, 5.369], [4.045, 2.17, 8.307], [4.502, 7.166, 12.124], [7.913, 9.271, 5.95], [8.308, 4.665, 6.126], [7.144, 5.593, 5.322], [2.264, 9.379, 8.697], [8.958, 3.122, 12.782], [2.872, 6.86, 5.942], [5.365, 10.351, 8.199], [4.736, 6.147, 9.697], [7.734, 9.245, 7.598], [2.377, 8.318, 11.101], [6.051, 6.814, 5.736], [9.806, 2.52, 9.849], [7.751, 3.126, 6.1], [7.025, 0.165, 11.773], [2.105, 6.82, 13.255], [0.77, 8.04, 15.226], [0.281, 0.492, 15.63], [1.903, 3.441, 7.186], [8.69, 5.796, 11.914], [0.908, 4.65, 6.663], [2.328, 4.104, 12.508], [3.079, 7.85, 12.488], [0.64, 10.018, 6.68], [0.274, 8.526, 6.189], [4.538, 0.976, 7.349], [0.477, 1.441, 10.055], [1.712, 7.989, 5.551], [8.515, 0.16, 12.5], [2.37, 4.708, 15.188], [2.146, 5.728, 21.958], [6.262, 2.157, 19.255], [10.119, 2.233, 21.751], [3.266, 5.953, 18.132], [2.146, 9.229, 21.96], [10.329, 2.28, 19.608], [10.389, 5.629, 19.354], [3.238, 9.184, 13.491], [3.98, 5.678, 16.387], [1.093, 9.567, 17.788], [3.612, 9.227, 23.358], [6.276, 0.484, 22.256], [7.392, 2.236, 21.958], [4.864, 5.734, 21.774], [6.276, 7.482, 22.256], [5.114, 7.154, 15.028], [4.907, 0.481, 23.73], [9.089, 3.603, 15.456], [7.722, 3.984, 23.775], [5.126, 9.1, 19.546], [6.251, 4.315, 13.241], [7.228, 0.986, 17.666], [7.389, 9.234, 21.961], [2.897, 10.406, 15.722], [3.612, 2.227, 23.358], [8.869, 2.232, 23.339], [10.161, 7.483, 23.705], [7.721, 0.485, 23.774], [10.117, 5.732, 21.751], [3.611, 5.728, 23.356], [4.864, 9.233, 21.775], [0.63, 6.245, 17.583], [8.498, 2.675, 17.198], [2.464, 7.477, 23.774], [6.114, 0.338, 20.149], [2.464, 3.978, 23.774], [4.907, 7.479, 23.731], [1.032, 0.478, 22.239], [8.488, 5.932, 19.175], [1.391, 9.766, 14.509], [1.032, 3.977, 22.236], [0.627, 0.438, 20.147], [2.464, 0.477, 23.779], [3.814, 1.872, 16.485], [8.869, 5.731, 23.338], [9.668, 1.806, 14.072], [1.968, 1.73, 17.334], [10.162, 3.979, 23.707], [4.664, 1.728, 18.227], [10.159, 0.482, 23.706], [4.907, 3.981, 23.732], [8.412, 2.389, 19.453], [4.865, 2.234, 21.775], [4.41, 3.754, 16.403], [6.978, 3.772, 17.795], [2.099, 7.713, 18.149], [0.802, 3.993, 20.15], [2.147, 2.226, 21.96], [6.621, 5.571, 19.038], [1.031, 7.479, 22.236], [8.868, 9.232, 23.338], [4.426, 9.076, 15.731], [7.391, 5.733, 21.959], [6.808, 3.915, 10.406], [5.147, 9.283, 17.553], [7.722, 7.482, 23.773], [6.276, 3.983, 22.257], [10.117, 9.232, 21.751], [3.085, 7.743, 16.366], [0.722, 7.501, 19.924], [8.142, 1.235, 15.348], [0.306, 0.35, 13.114], [3.284, 8.561, 19.459], [10.069, 3.858, 17.932], [3.368, 2.231, 14.158], [0.313, 4.802, 16.038], [8.235, 4.874, 13.842], [6.141, 7.426, 19.976], [10.35, 5.792, 14.153], [6.692, 7.176, 15.81], [6.415, 1.67, 12.081], [5.978, 6.337, 17.235], [10.114, 9.366, 19.703], [8.805, 3.894, 10.85], [0.826, 2.901, 14.397], [4.286, 0.756, 12.602], [6.912, 0.232, 16.13], [5.866, 9.834, 12.521], [10.001, 1.21, 17.859], [5.97, 3.389, 11.817], [6.081, 4.004, 20.15], [5.312, 0.606, 15.491], [6.918, 8.989, 15.684]]}, "structure_after_r2SCAN": {"cell_angstrom": [10.5, 10.5, 29.0], "elements": "O Si Si Si O O O Si O O O O O O O Si O O Si Si O O Si O O Si O O Si O Si O Si O Si O O O Si O O O O O Si Si O O O Si O O O O Si O O Si O O O O O Si O Si O Si Si Si O O O O Hf O O O Hf Hf O Hf O Hf Hf O O Hf O O O O Hf O O O O Hf Hf O O O Hf O O Hf O O O O Hf O Hf Hf O O Hf Hf Hf O O O O O O O O O Hf O O Hf Hf Hf Hf O O O O Hf O O O O O O O O In In O O Ge O O Ge In O In Ge O O Ge O O O", "tags": "0001010110010101001110110111000101111000000100001001010101111010110001011212121111122222121211121222222211212221121212112122121111212212112221111111111111111111111111", "positions_angstrom": [[7.743, 0.365, 5.555], [9.655, 6.299, 8.174], [7.18, 1.645, 6.43], [8.311, 7.05, 10.934], [1.966, 5.513, 5.757], [2.669, 3.914, 9.708], [10.245, 7.582, 7.389], [3.101, 9.29, 10.095], [4.591, 8.617, 9.936], [6.762, 8.245, 5.361], [7.498, 1.3, 8.008], [-0.117, 10.384, 10.558], [8.402, 5.485, 7.523], [3.276, 0.143, 10.908], [0.429, 5.288, 8.095], [9.822, 9.686, 11.945], [3.124, 0.401, 6.782], [3.268, 7.054, 7.519], [0.503, 7.001, 13.786], [2.592, 3.15, 11.122], [4.134, 2.693, 11.526], [9.973, 4.476, 5.804], [5.148, 7.299, 10.671], [8.799, 8.483, 11.417], [5.882, 6.712, 7.348], [2.047, 3.226, 13.947], [6.737, 7.239, 10.719], [7.158, 10.312, 10.161], [1.796, 0.036, 7.651], [5.55, 1.588, 6.231], [4.544, 6.226, 8.106], [0.144, 8.402, 12.876], [3.195, 3.532, 8.198], [9.186, 6.679, 9.627], [0.374, 0.327, 17.046], [1.444, 2.025, 11.033], [8.009, 6.287, 15.169], [1.057, 1.199, 8.546], [6.973, 10.341, 8.557], [4.412, 6.795, 5.221], [4.245, 4.676, 7.724], [9.366, 8.758, 5.369], [4.045, 2.17, 8.307], [4.408, 7.047, 12.094], [7.913, 9.271, 5.95], [8.308, 4.665, 6.126], [7.144, 5.593, 5.322], [2.264, 9.379, 8.697], [8.786, 3.028, 12.656], [2.872, 6.86, 5.942], [5.365, 10.351, 8.199], [4.672, 6.117, 9.691], [7.734, 9.245, 7.598], [2.292, 8.203, 11.033], [6.051, 6.814, 5.736], [9.661, 2.396, 9.772], [7.751, 3.126, 6.1], [6.931, 0.084, 11.758], [1.952, 6.633, 13.12], [0.66, 7.869, 15.158], [-0.074, 0.167, 15.5], [1.903, 3.441, 7.186], [8.564, 5.687, 11.799], [0.908, 4.65, 6.663], [2.162, 3.933, 12.487], [2.953, 7.673, 12.407], [0.64, 10.018, 6.68], [0.274, 8.526, 6.189], [4.538, 0.976, 7.349], [0.365, 1.361, 10.001], [1.712, 7.989, 5.551], [8.442, 0.145, 12.465], [2.19, 4.441, 15.086], [1.738, 5.435, 21.78], [5.876, 1.87, 19.135], [9.712, 1.94, 21.573], [3.26, 5.587, 17.88], [1.739, 8.936, 21.782], [9.895, 2.036, 19.453], [10.004, 5.338, 19.195], [3.114, 8.967, 13.466], [3.98, 5.228, 16.048], [0.53, 9.251, 17.715], [3.205, 8.934, 23.18], [5.869, 0.191, 22.078], [6.985, 1.943, 21.781], [4.457, 5.441, 21.596], [5.869, 7.189, 22.078], [5.064, 6.821, 14.818], [4.5, 0.188, 23.553], [8.785, 3.43, 15.318], [7.315, 3.691, 23.597], [4.635, 8.872, 19.396], [6.094, 4.209, 13.214], [6.81, 0.809, 17.445], [6.982, 8.941, 21.783], [2.625, 10.003, 15.779], [3.205, 1.934, 23.18], [8.462, 1.94, 23.161], [9.754, 7.19, 23.528], [7.314, 0.192, 23.596], [9.71, 5.439, 21.573], [3.204, 5.435, 23.178], [4.457, 8.94, 21.597], [0.453, 5.891, 17.433], [8.073, 2.52, 17.039], [2.057, 7.184, 23.596], [5.745, -0.006, 19.939], [2.057, 3.685, 23.596], [4.5, 7.186, 23.553], [0.625, 0.185, 22.061], [8.124, 5.676, 19.036], [1.223, 9.624, 14.38], [0.625, 3.684, 22.058], [0.548, 0.213, 19.93], [2.056, 0.184, 23.601], [3.448, 1.502, 16.406], [8.462, 5.438, 23.16], [9.375, 1.641, 13.899], [1.56, 1.412, 17.22], [9.755, 3.686, 23.529], [4.257, 1.367, 18.136], [9.752, 0.189, 23.528], [4.5, 3.688, 23.554], [7.999, 2.164, 19.291], [4.458, 1.941, 21.597], [4.219, 3.315, 16.134], [6.581, 3.568, 17.644], [2.065, 7.111, 17.627], [0.407, 3.718, 19.97], [1.74, 1.933, 21.782], [6.233, 5.334, 18.948], [0.624, 7.186, 22.058], [8.461, 8.939, 23.161], [4.222, 8.723, 15.506], [6.984, 5.44, 21.781], [6.64, 3.774, 10.354], [4.659, 8.798, 17.418], [7.315, 7.189, 23.595], [5.869, 3.69, 22.079], [9.71, 8.939, 21.573], [2.934, 7.183, 15.936], [0.438, 7.268, 19.742], [7.807, 1.095, 15.147], [0.218, 0.272, 12.999], [2.601, 8.478, 19.182], [9.669, 3.628, 17.834], [2.996, 1.863, 14.068], [0.087, 4.486, 15.834], [8.078, 4.799, 13.712], [5.653, 7.201, 19.773], [10.21, 5.634, 14.037], [6.571, 6.958, 15.71], [6.279, 1.566, 12.112], [5.832, 6.051, 17.057], [11.327, 9.01, 19.484], [8.644, 3.785, 10.716], [0.554, 2.728, 14.368], [4.215, 0.615, 12.655], [6.614, 0.059, 15.892], [5.828, 9.699, 12.514], [9.56, 0.949, 17.733], [5.823, 3.279, 11.781], [5.685, 3.713, 19.971], [4.973, 0.302, 15.277], [6.607, 8.788, 15.625]]}, "run_times": ["melt and quench of 2 cells with the learned potential PET-MAD, 64 runs (166 atoms): 2,093 to 8,731 s each on 4 vCPUs (AMD EPYC, Intel Xeon).", "r²SCAN relaxation, 128 runs (166 atoms): 123 to 1,197 s each on 16 vCPUs (AMD EPYC, Intel Xeon).", "HSE06 single point, 4 runs (166 atoms): 577 to 977 s each on 16 vCPUs (AMD EPYC, Intel Xeon)."]}